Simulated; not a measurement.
{"formula": "Fe2SiO4", "space_group": "Pnma", "property": "magnetic ordering temperature, exchange couplings and magnons", "method": {"name": "r²SCAN+U (U = 2.5 eV on Fe) fit to collinear orders' energies, with a classical Monte Carlo", "program": "The DFT code and UppASD 6.0.2", "known_error": "On oxides and fluorides with a U it was mostly too low, and came within a quarter of the measured ordering temperature for 7 of 9 in our first test but only 1 of 11 in a second, where it gave 0.1 to 2 times the measured one, and it was far too high for a ferromagnetic iodide."}, "notes": ["The couplings are from the energies of collinear orders, with the relaxed crystal held. 25 runs were made, in cells of up to 56 atoms. The k-meshes have 16 to 36 points.", "The magnons are from linear spin-wave theory without anisotropy.", "The Curie–Weiss temperature is much rougher than an ordering temperature, and can have the wrong sign where couplings compete.", "A coupling's neighbours are the number of such pairs that an atom of its first site has, on average.", "With the same couplings, quantum spins S would have mean-field and Curie–Weiss temperatures (S + 1)/S times as large as these classical ones.", "With a U the couplings and magnons may still be too strong. Classical spins order too low, which can hide that in the temperature.", "An element's sites are numbered as they come in the structure.", "The remaining notes are on the crystal's structure and ground state.", "In our tests on oxides, the gap in r²SCAN with a U missed measured ones by 0.5 eV on average, and was about as often too wide as too narrow.", "r²SCAN+U can choose the wrong magnetic order, or give one to a crystal that really has none."], "caution": "Some of these results are doubtful; see the notes after them.", "values": {"neel_temperature_K": 37, "mean_field_temperature_K": 59, "curie_weiss_temperature_K": -62, "model_keeps_the_order": true, "magnon_bandwidth_meV": 11, "fastest_magnon_speed_km_per_s": 2.1, "slowest_magnon_speed_km_per_s": 1.4, "mean_spins_with_what_they_induce_μB": {"Fe1": 4.0, "Fe2": 4.0}, "chief_couplings": [{"pair": "Fe1–Fe1", "distance_Å": 3.05, "neighbours": 2, "spins": "parallel", "J_meV": -1.35}, {"pair": "Fe1–Fe2", "distance_Å": 3.31, "neighbours": 2, "spins": "parallel", "J_meV": 1.0}, {"pair": "Fe1–Fe2", "distance_Å": 3.63, "neighbours": 2, "spins": "opposed", "J_meV": -1.51}, {"pair": "Fe1–Fe2", "distance_Å": 3.72, "neighbours": 2, "spins": "opposed", "J_meV": -2.87}, {"pair": "Fe1–Fe2", "distance_Å": 5.44, "neighbours": 2, "spins": "parallel", "J_meV": -0.41}, {"pair": "Fe2–Fe2", "distance_Å": 3.94, "neighbours": 4, "spins": "opposed", "J_meV": -2.98}, {"pair": "Fe2–Fe2", "distance_Å": 5.54, "neighbours": 2, "spins": "parallel", "J_meV": -1.12}]}, "measured": ["The measured magnetic order is antiferromagnetic, at low temperature (quoted by Draine, arXiv:astro-ph/9603053, 1996).", "The measured Néel temperature is 65 K (quoted by Draine, arXiv:astro-ph/9603053, 1996).", "A real order can be non-collinear, or repeat over a longer distance than any of the few arrangements that are calculated.", "Measured: Curie-Weiss temperature -37 K (fayalite).", "Measured: Néel temperature 65 K (fayalite, neutron diffraction).", "Measured: Néel temperature 65 K (fayalite, single crystal, approximate value, synthetic crystal)."], "structure": {"cell": {"a": 10.501, "b": 6.102, "c": 4.833}, "sites": [["Fe", "4a", 0, 0, 0], ["Fe", "4c", 0.22, 0.25, 0.4846], ["Si", "4c", 0.4024, 0.25, 0.9306], ["O", "4c", 0.0461, 0.25, 0.709], ["O", "4c", 0.4087, 0.25, 0.2671], ["O", "8d", 0.1664, 0.5365, 0.291]], "relaxed_in": "r²SCAN+U (U = 2.5 eV on Fe)", "starting_structure": "a measured one from the Crystallography Open Database"}, "ground_state": {"method": "r²SCAN+U", "program": "dft", "energy_above_hull_meV_per_atom": 0, "magnetic_order": "antiferromagnetic"}, "notes_on_the_results": {"notes": ["They are fitted to E = −Σ J e·e over pairs of unit vectors, so a positive J favours parallel spins. There are 16 couplings, out to 5.8 Å, which take in those of longer bonds. Of the couplings, 9 are too small to tell from none, and taken as none. The fit misses the energies by 0.22 meV per spin, where those energies span 15 meV per spin. With only 7 of the couplings it misses by 0.59, so the others may be standing in for something else, and the results are rough.", "All of one atom's couplings add up to: Fe1 +7.25, Fe2 +19.6 meV. In such a sum each counts as positive where it favours this order. In the model, parallel spins lie 15 meV per spin above this order, with the structure held.", "In the model this order is stable against every small turn, so no spiral, canting or other order lies lower.", "The remaining notes are on the crystal's structure and ground state.", "The lowest calculated mixture of competing phases rests on the fitted energy of Fe, with which that metal's compounds are usually off by 0.1 eV for each of its atoms, and seldom by over 0.3. Alloys and other metal-rich compounds of Fe are left out in r²SCAN+U, and one of them might lower the mixture."]}, "run_times": {"this_property": ["r²SCAN+U single point, 23 runs (spin-polarised): from 12 s (28 atoms, 36 k-points) to 41 s (56 atoms, 16 k-points) on 16 vCPUs (AMD EPYC), summing to 10 min.", "r²SCAN+U single point, 2 runs (28 atoms, 36 k-points, spin-polarised): 31 to 35 s each on 4 vCPUs (AMD EPYC).", "UppASD, classical Heisenberg Monte Carlo temperature scan with the model's ground state and spin waves (8 spins and 48 couplings per cell, supercells of some thousands of spins): 18 s on 16 vCPUs (Intel Xeon).", "Together these used 2.9 vCPU-hours."]}}